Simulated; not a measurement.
{"formula": "Ag2SbBr6", "space_group": "Pnnm", "property": "Bader charges", "method": {"name": "r²SCAN+rVV10, with Bader's analysis of the density", "program": "our DFT code", "known_error": "In our tests on over 100 crystals, our DFT code's and VASP's mean charges of an element differed by 0.01 e in the median, and by about 0.3 e at most, in perchlorates, where our DFT code's match a calculation with all the electrons."}, "notes": ["A Bader charge is not an oxidation state: in a salt it's usually smaller, and in an alloy it also counts how the atoms share the space.", "Our own script averages the atoms' charges, and gives any maximum of the density on a bond between two like atoms of a non-metal or metalloid to those atoms.", "Electrons between the atoms, as in an electride, count as an atom's unless the density has a maximum there.", "The values leave out spin–orbit coupling."], "caution": "The crystal's structure or ground state is in some doubt; see the notes after the results.", "structure": {"cell": {"a": 6.342, "b": 6.82, "c": 11.945}, "sites": [["Ag", "4e", 0, 0, 0.1671], ["Sb", "2c", 0, 0.5, 0], ["Br", "4g", 0.2562, 0.1745, 0], ["Br", "8h", 0.247, 0.6657, 0.1649]], "relaxed_in": "r²SCAN+rVV10", "starting_structure": "a calculated one from the Alexandria database"}, "values": {"mean_charges_e": {"Ag": 0.58, "Sb": 1.48, "Br": -0.44}, "mean_basin_volumes_Å3": {"Ag": 18.9, "Sb": 19.0, "Br": 33.5}}, "ground_state": {"method": "r²SCAN+rVV10", "program": "our DFT code", "energy_above_hull_meV_per_atom": 22, "magnetic_order": "none"}, "notes_on_the_results": {"notes": ["The remaining notes are on the crystal's structure and ground state.", "In our runs, under 1% of the halogen-rich crystals that began from a measured structure were metals without moments. So the real crystal may distort, split its valences or take moments, and have a gap, though HSE06 seldom opened one in such a metal's own structure."]}, "run_times": {"this_property": ["Our DFT code, r²SCAN+rVV10 single point with Bader charges (18 atoms, 180 k-points): 42 s on 16 vCPUs (Intel Xeon)."]}}